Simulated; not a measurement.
{"formula": "MnFe", "space_group": "Pmmn", "property": "plasma frequency and Fermi velocity", "method": {"name": "r²SCAN", "program": "The DFT code and BoltzTraP2 26.3.1", "known_error": "In our tests on 28 metals, its plasma frequencies missed the measured ones by 13% in the median and were mostly too high, most of all in the magnets Fe and FeSn, at 1.7 and 2.6 times the measured."}, "notes": ["BoltzTraP2 interpolated the bands from 351 irreducible k-points. The sums over the Fermi surface are at 300 K, without spin–orbit coupling. The plasma frequency is Drude's, unscreened. All electrons are taken to have one mean free path λ, which isn't calculated. Correlations that make electrons heavier are left out.", "These are the figures of the magnetic order that is given, and can change much with that order.", "The remaining notes are on the crystal's structure and ground state.", "r²SCAN puts the magnetic metals Cr, Fe and Co too low in energy beside many of their compounds, so one that has been made can seem unstable, most of all where that element is among its competing phases.", "r²SCAN can give a metal moments that are too large, or that the real one lacks, and can choose the wrong order.", "r²SCAN's large moments on Mn made several metals' volumes over 5% too large in our tests."], "caution": "The crystal's structure or ground state is in some doubt; see the notes after the results.", "values": {"plasma_frequency_eV": 3.7, "rms_fermi_velocity_1e5_m_per_s": 4.03, "resistivity_times_mean_free_path_1e-16_ohm_m2": 15.0, "lowest_plasma_frequency_eV": 1.74, "highest_plasma_frequency_eV": 4.79, "resistivity_times_mean_free_path_along_best_axis_1e-16_ohm_m2": 8.44, "resistivity_times_mean_free_path_along_worst_axis_1e-16_ohm_m2": 66.0}, "structure": {"origin_choice": 2, "cell": {"a": 3.023, "b": 3.972, "c": 4.189}, "sites": [["Mn", "2a", 0.25, 0.25, 0.0199], ["Fe", "2b", 0.25, 0.75, 0.4942]], "relaxed_in": "r²SCAN", "starting_structure": "a calculated one from the Open Quantum Materials Database"}, "ground_state": {"method": "r²SCAN", "program": "dft", "energy_above_hull_meV_per_atom": 48, "magnetic_order": "antiferromagnetic"}, "notes_on_the_results": {"notes": ["The plasma frequency is 4.79 eV along a, 3.88 along b and 1.74 along c, with a root mean square of 3.70. On their own k-mesh, these sums have 0.41 states per eV and atom at the Fermi level.", "The resistivity times λ is 8.44 × 10⁻¹⁶ Ω m² along a, 15.0 along b and 66.0 along c, with a harmonic mean of 15.0.", "The remaining notes are on the crystal's structure and ground state.", "The crystal's relaxation began in space group P-6m2 with 2 atoms in the primitive cell, and didn't keep that symmetry.", "Against the structure on which the magnetic orders were first compared, the lowest one's relaxation strains the crystal by up to 15.7% and shifts atoms by up to 0.40 Å."]}, "run_times": {"this_property": ["r²SCAN single point with band energies, 3 runs (8 atoms, 3,072 k-points, spin-polarised): from 26 s (bands at 138 k-points) to 37 s (bands at 320 k-points) on 16 vCPUs (AMD EPYC), summing to 95 s.", "BoltzTraP2, band interpolation and Boltzmann transport, 2 runs (8 atoms, 12 bands): 6 s (138 irreducible k-points) and 7 s (351 irreducible k-points) on 4 vCPUs (AMD EPYC).", "Together these used 26 vCPU-minutes."]}}